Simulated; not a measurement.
{"formula": "LaB6", "space_group": "Pm-3m", "property": "relaxed structure and ground state", "method": {"name": "SCAN", "program": "VASP 6.6.1", "in_general": "The crystal is relaxed with density functional theory in VASP, a plane-wave PAW code, using SCAN, a meta-GGA functional, with spin. DFT starts from a learned potential's guess (PET-MAD or PET-OMat) where that lies near the starting structure, and from the starting structure too where the guess goes far. A few collinear magnetic orders are tried wherever a moment survives, and the relaxation keeps the starting symmetry unless such an order lowers it. All this is at 0 K, for perfectly ordered crystals, without zero-point energy, spin–orbit coupling, a Hubbard U or long-range dispersion forces. VASP gives the energies, forces and stresses, and our own optimiser moves the atoms and the cell, with the stress corrected for the finite cutoff."}, "values": {"volume_Å3_per_atom": 10.16, "density_g_per_cm3": 4.76, "formation_energy_eV_per_atom": -0.601, "band_gap_eV": 0.0, "magnetic_order": "none"}, "structure": {"cell": {"a": 4.143}, "sites": [["La", "1a", 0, 0, 0], ["B", "6f", 0.1999, 0.5, 0.5]], "relaxed_in": "SCAN", "starting_structure": "a measured one from the Crystallography Open Database", "before_relaxation": {"space_group": "Pm-3m", "cell": {"a": 4.157}, "sites": [["La", "1a", 0, 0, 0], ["B", "6f", 0.1985, 0.5, 0.5]]}}, "measured": ["Measured at an unlisted temperature: a = 4.157 Å (source paper unknown; COD 2104747). The relaxed volume is 1.0% smaller. In the measured cell, the relaxed fractional coordinates put every atom within 0.01 Å of its measured place."], "notes_on_the_results": {"notes": ["Relaxed LaB₆: space group Pm-3m, 7 atoms in the primitive cell, 10.16 Å³ per atom, 4.76 g/cm³", "Neighbours: La has 24 B at 3.04 Å. B has 5 B (1 at 1.66 and 4 at 1.76 Å) and 4 La at 3.04 Å.", "Formation energy: −0.601 eV per atom, from double hcp La (space group P6_3/mmc) and α-rhombohedral B (space group R-3m).", "Magnetism: no moments survive from a start with parallel spins.", "Band gap (SCAN): none, so it is a metal. The density of states at the Fermi level, averaged over about 0.1 eV, is 0.12 per eV per atom."]}, "run_times": {"this_calculation": ["VASP, SCAN single point, 2 runs (7 atoms): 61 s (686 k-points) and 79 s (54 k-points, spin-polarised, light settings) on 4 vCPUs (Intel Xeon).", "The learned potential PET-OMat, finite-difference Hessian to precondition DFT's relaxation (7 atoms): 13 s on 4 vCPUs (AMD EPYC).", "VASP, SCAN relaxation (7 atoms, 256 k-points, 3 steps): 1.8 min on 4 vCPUs (Intel Xeon).", "VASP, SCAN single point with band energies (7 atoms, 686 k-points, bands at 78 k-points): 1.9 min on 4 vCPUs (Intel Xeon).", "Together these used 25 vCPU-minutes."]}}